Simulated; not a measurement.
{"formula": "AgZnInF6", "space_group": "P-31c", "property": "relaxed structure and formation energy", "method": {"name": "r²SCAN", "program": "dft", "known_error": "On oxides and halides in our tests, it missed measured formation enthalpies by 0.07 eV per atom and volumes by 1% on average. Its competing phases and elements may have used one too. Put on one zero, their energies agreed within 0.13 meV per atom in nine of ten, but about one magnetic run in fifty ended in another state."}, "notes": ["A learned potential took the relaxation's first steps, and DFT finished it. No distortion of lower symmetry was looked for, except any that an order of spins or orbitals brings, so the crystal may be unstable against one.", "The hull is built from a list of measured and predicted phases of these elements, in the same method. Most of those were relaxed by a learned potential and then loosely by DFT, which in a few left the potential's cell as it was.", "In our tests the cohesive energies of 22 transition metals missed by 0.4 eV per atom on average, and a compound carries its elements' errors in proportion.", "Our list of phases has no other structure of this formula, so none was compared.", "r²SCAN puts Cu's and Ag's filled d levels too high, so such a compound's gap is typically 1 to 2 eV too narrow, and can close."], "structure": {"cell": {"a": 5.514, "c": 9.975}, "sites": [["Ag", "2b", 0, 0, 0], ["Zn", "2c", "1/3", "2/3", 0.25], ["In", "2d", "2/3", "1/3", 0.25], ["F", "12i", 0.0069, 0.3722, 0.1404]], "relaxed_in": "r²SCAN", "before_relaxation": {"source": "a calculated one from the Alexandria database", "space_group": "P-31c", "cell": {"a": 5.611, "c": 10.241}, "sites": [["Ag", "2b", 0, 0, 0], ["Zn", "2c", "1/3", "2/3", 0.25], ["In", "2d", "2/3", "1/3", 0.25], ["F", "12i", 0.0058, 0.3711, 0.1417]]}}, "values": {"formation_energy_eV_per_atom": -2.342, "energy_above_hull_meV_per_atom": 37, "cohesive_energy_eV_per_atom": 3.68, "band_gap_eV": 2.02, "gap_is_direct": true, "least_direct_gap_eV": 2.02, "density_g_per_cm3": 5.08, "volume_Å3_per_atom": 14.59, "magnetic_order": "none", "dimensions_of_bonding": 3, "is_polar": false, "nearest_neighbours_Å": {"Zn–F": 2.04, "In–F": 2.09, "Ag–F": 2.47}, "neighbours": {"Ag": "6 F at 2.47 Å [AgF₆ octahedron]", "Zn": "6 F at 2.04 Å [ZnF₆ octahedron, angles 80 to 94°]", "In": "6 F at 2.09 Å [InF₆ octahedron, angles 78 to 95°]", "F": "1 Zn at 2.04 Å, 1 In at 2.09 Å (Zn–F–In 101°) and 1 Ag at 2.47 Å"}, "shortest_distances_of_other_pairs_Å": {"Zn–In": 3.18}, "lowest_mixture_of_other_formulas": [{"formula": "Ag2InF5", "space_group": "Pnma", "share_of_atoms": 0.444, "formation_energy_eV_per_atom": -2.009, "structure_is_from": "Alexandria"}, {"formula": "ZnF2", "space_group": "P4_2/mnm", "share_of_atoms": 0.333, "formation_energy_eV_per_atom": -2.591, "structure_is_from": "the Materials Project"}, {"formula": "InF3", "space_group": "R-3c", "share_of_atoms": 0.222, "formation_energy_eV_per_atom": -2.804, "structure_is_from": "the Materials Project"}], "energy_above_that_mixture_meV_per_atom": 37}, "notes_on_the_results": {"notes": ["Through its 6 F, Ag shares corners with 6 Zn and 6 In. Through its 6 F, Zn shares edges with 3 In, and corners with 6 Ag. Through its 6 F, In shares edges with 3 Zn, and corners with 6 Ag.", "The formation energy is relative to fcc Ag, hcp Zn, tetragonal In and F₂ molecules.", "No moments survive from a start with parallel spins.", "The band gap is direct, at Γ."]}, "run_times": {"relaxation_and_ground_state": ["The learned potential PET-MAD, first guess at the structure, which DFT may not use (18 atoms): 14 s on 4 vCPUs (AMD EPYC).", "r²SCAN single point, 2 runs (18 atoms): 9 s (48 k-points, spin-polarised) and 12 s (196 k-points) on 4 vCPUs (AMD EPYC).", "r²SCAN relaxation (18 atoms, 48 k-points, 7 steps): 13 s on 4 vCPUs (AMD EPYC).", "r²SCAN single point with band energies (18 atoms, 48 k-points, bands at 51 k-points): 8 s on 16 vCPUs (AMD EPYC).", "r²SCAN single point with band energies (18 atoms, 48 k-points, bands at 27 k-points): 12 s on 4 vCPUs (AMD EPYC).", "Together these used 6.1 vCPU-minutes."]}}